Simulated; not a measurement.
{"material": "amorphous SiO₂/largely crystalline HfO₂ with an oxide layer of 50% Ge and 50% Tl", "family": "dipole layers between amorphous silica and largely crystalline hafnia", "design": {"dopant": "Tl", "codopant": "Ge", "share": 50}, "added_cations_1e14_per_cm2": {"Ge": 3.63, "Tl": 3.63}, "method": "Learned potentials made this structure. NEP89 quenched the two films, and PET-MAD relaxed them, and then, with every mass set to 25 u, melted the middle of the stack at 5000 K, held it at 3200 K for 4.5 ps, cooled it to 1400 K in 9 ps and then to 100 K, and relaxed it. r²SCAN at 500 eV (PAW, Γ point, dipole correction) then relaxed it for up to 12 steps, towards 0.12 eV/Å. Atoms tagged 0 stayed where the potentials put them, and those tagged 2 moved as one body. The undoped stacks' and crystalline oxides' values were calculated beforehand in the DFT code, with the same PAW files. A threshold shift is the vacuum step of a blank, which is the same stack with a layer of HfO₂, less this stack's.", "check_against_measurements": "This method missed its check: for six elements, differences between mean shifts were 0.32 V off, where 0.25 was allowed and predicting no change gives 0.44. That supports a large change's direction, and not its size. The other quantities are unchecked. No measured shift was compared for Ge. No measured shift was compared for Tl.", "limits": "There is no silicon channel, gate metal or fixed charge, and the layer was put at the interface by hand. The potentials have no explicit long-range electrostatics. PET-MAD's energies favour large dipoles more than r²SCAN's do, so it probably exaggerates differences between layers. The slab's free faces can set its gap. The melt's height is fixed by an assumed volume for each oxide, which the added thickness mostly repeats.", "note": "This is one small glass. Its step scatters from glass to glass by 0.6 to 1.2 V, depending on the layer, so only the mean of many is a prediction. A state's shares are as the DFT code divides it among the atoms, and another division would give other shares.", "zero_of_the_shifts": "The blank only adds HfO₂ to HfO₂, which should shift nothing, yet its vacuum step lies 0.26 ± 0.05 V from that of the stack with no layer, for an unknown cause. So the zero of these shifts is unsure by about that much, and those from the blank were mostly more negative than the measured ones.", "threshold_shift_of_all_cells_V": {"mean": -0.809, "standard_error": 0.084, "cells": 128, "mean_from_the_stack_with_no_layer": -0.544}, "r2SCAN": {"vacuum_step_hafnia_less_silica_eV": 0.19, "slab_gap_eV": 2.398, "highest_filled_state_shares": {"O": 0.73, "Si": 0.0, "Hf": 0.04, "Tl": 0.22, "Ge": 0.01}, "lowest_empty_state_shares": {"O": 0.56, "Si": 0.14, "Hf": 0.0, "Tl": 0.01, "Ge": 0.29}, "threshold_shift_V": -2.051, "largest_force_left_eV_per_angstrom": 0.036, "dopants": {"Ge": {"effective_coordination_number": 4.16, "oxygen_bond_angstrom": 1.779, "share_of_its_oxygens_on_Si": 0.53, "share_of_its_oxygens_on_Hf": 0.47}, "Tl": {"effective_coordination_number": 3.55, "oxygen_bond_angstrom": 2.608, "share_of_its_oxygens_on_Si": 0.14, "share_of_its_oxygens_on_Hf": 0.86}}, "Si_O_Si_bridges": 43, "oxygens_on_one_Si": 10, "O_O_bonds": 0}, "structure_from_the_learned_potentials": {"cell_angstrom": [10.5, 10.5, 29.0], "elements": "O O O O Si O Si O O O O O Si O O Si Si Si O Si Si O O O Si O Si O O Si O O O Si O O O O O Si Si O O Si O O O O O Si Si O O O O O O Si Si O Si O O O Si Si O O Si O O Si O Hf Hf O O O O O O O O O O O O Hf O O Hf Hf O O O Hf Hf O O Hf O Hf Hf O Hf Hf Hf Hf O O Hf O Hf O O O O O O O O O O Hf O O O O Hf Hf Hf Hf O O O O Hf O Hf O O Hf O O Tl O Ge O O Tl O O Tl Ge O Tl Ge O O Ge O O", "tags": "010011110010000101000110111100010010000011101100100010111111000110101101212112222211122112221222111211121121112222121111211121222112122222212111111111111111111111", "positions_angstrom": [[7.958, 3.794, 7.583], [6.33, 8.427, 9.908], [5.118, 6.359, 5.283], [9.864, 5.05, 6.032], [3.571, 10.029, 10.28], [0.951, 2.828, 9.86], [4.249, 4.751, 9.878], [6.164, 1.51, 12.019], [9.252, 0.925, 7.734], [0.346, 1.408, 5.601], [4.543, 4.498, 11.465], [6.62, 9.999, 7.597], [1.799, 3.466, 8.545], [5.679, 4.941, 7.372], [5.818, 0.955, 5.424], [6.938, 9.148, 13.972], [1.825, 1.175, 6.279], [5.054, 0.507, 12.612], [1.164, 7.209, 6.49], [4.845, 2.131, 5.975], [5.746, 4.946, 5.739], [7.388, 3.542, 11.28], [8.733, 1.68, 12.528], [1.703, 10.051, 6.284], [1.119, 1.304, 10.522], [6.271, 4.518, 13.446], [7.098, 7.586, 11.097], [6.486, 6.119, 11.377], [5.318, 7.782, 7.612], [0.31, 5.913, 7.064], [3.46, 8.271, 5.938], [3.459, 6.225, 9.624], [8.858, 8.914, 8.763], [5.643, 9.071, 8.546], [2.848, 8.677, 10.839], [2.117, 8.838, 8.363], [7.311, 4.863, 5.274], [4.976, 3.59, 5.223], [1.847, 2.175, 7.567], [2.095, 8.552, 6.765], [9.609, 7.56, 9.358], [5.607, 10.076, 13.795], [7.975, 0.984, 10.059], [9.296, 1.217, 6.105], [8.604, 7.184, 10.571], [3.264, 3.734, 9.126], [4.357, 10.012, 8.864], [9.771, 6.56, 8.089], [0.587, 7.348, 10.075], [6.4, 3.652, 8.056], [5.002, 7.804, 6.012], [8.697, 2.614, 5.529], [6.778, 8.203, 15.272], [8.28, 0.032, 5.555], [10.467, 0.289, 9.963], [8.176, 10.203, 14.205], [5.785, 4.123, 9.505], [9.076, 0.107, 9.12], [7.587, 1.9, 11.395], [3.717, 1.323, 12.947], [6.719, 10.214, 5.96], [3.318, 1.574, 5.701], [5.481, 2.404, 7.485], [1.148, 1.24, 12.151], [8.421, 1.313, 14.111], [8.514, 4.124, 6.086], [2.584, 0.779, 10.107], [6.064, 8.851, 5.335], [6.169, 4.588, 11.834], [2.174, 10.027, 14.096], [1.253, 4.799, 7.796], [2.193, 0.989, 13.403], [6.267, 2.464, 21.954], [8.747, 9.552, 19.711], [7.732, 2.462, 23.346], [10.226, 0.762, 20.159], [10.16, 4.189, 20.117], [1.014, 5.965, 21.957], [1.015, 9.469, 21.953], [1.017, 2.468, 21.963], [8.99, 9.478, 21.756], [3.778, 7.718, 23.712], [7.724, 0.787, 19.416], [2.178, 10.017, 18.88], [2.179, 2.254, 18.415], [6.584, 4.21, 23.776], [3.742, 9.479, 21.757], [0.71, 0.649, 18.228], [7.142, 6.313, 17.848], [3.777, 4.216, 23.723], [5.154, 7.713, 22.247], [7.737, 5.961, 23.345], [9.667, 1.752, 15.04], [1.34, 7.717, 23.766], [8.993, 2.465, 21.764], [5.148, 0.715, 22.246], [6.074, 4.582, 18.075], [4.849, 7.587, 20.202], [4.613, 6.035, 17.791], [10.398, 0.718, 22.248], [4.604, 0.773, 20.068], [5.523, 7.7, 16.879], [3.894, 9.342, 19.646], [6.59, 7.712, 23.772], [3.506, 6.035, 19.592], [3.086, 2.216, 16.404], [7.737, 9.466, 23.342], [3.765, 2.627, 19.64], [1.542, 8.413, 16.555], [1.518, 0.633, 16.419], [2.487, 5.965, 23.342], [6.264, 9.464, 21.957], [2.485, 2.466, 23.351], [9.024, 4.216, 23.72], [10.047, 2.469, 18.124], [1.333, 0.714, 23.775], [10.274, 4.387, 14.133], [9.995, 9.464, 18.123], [1.976, 5.917, 18.064], [7.666, 4.145, 19.274], [9.024, 0.714, 23.721], [10.166, 7.71, 20.103], [4.996, 4.299, 20.001], [8.582, 6.207, 19.502], [6.581, 0.715, 23.772], [5.216, 9.144, 18.093], [3.775, 0.718, 23.719], [1.336, 4.218, 23.777], [10.402, 7.717, 22.244], [8.813, 2.461, 19.68], [0.909, 7.733, 18.377], [10.401, 4.214, 22.252], [10.011, 6.047, 18.09], [8.991, 5.967, 21.76], [9.029, 7.718, 23.713], [3.744, 5.962, 21.76], [2.486, 9.469, 23.341], [3.742, 2.47, 21.765], [5.149, 4.211, 22.251], [2.43, 4.249, 19.88], [6.266, 5.96, 21.96], [0.907, 4.2, 18.498], [2.428, 7.733, 19.706], [4.625, 2.908, 17.794], [8.792, 6.125, 15.65], [1.283, 3.607, 16.422], [2.279, 7.575, 9.654], [7.044, 2.038, 14.571], [7.185, 8.384, 12.516], [10.026, 4.686, 11.802], [6.729, 4.229, 16.204], [1.878, 2.24, 14.414], [6.368, 0.697, 17.118], [2.654, 9.647, 15.837], [4.364, 3.138, 15.108], [2.45, 6.225, 15.351], [0.372, 3.052, 15.0], [4.737, 10.089, 11.357], [7.66, 7.951, 19.696], [6.026, 3.456, 14.826], [3.912, 0.427, 16.194], [3.962, 8.266, 15.78]]}, "structure_after_r2SCAN": {"cell_angstrom": [10.5, 10.5, 29.0], "elements": "O O O O Si O Si O O O O O Si O O Si Si Si O Si Si O O O Si O Si O O Si O O O Si O O O O O Si Si O O Si O O O O O Si Si O O O O O O Si Si O Si O O O Si Si O O Si O O Si O Hf Hf O O O O O O O O O O O O Hf O O Hf Hf O O O Hf Hf O O Hf O Hf Hf O Hf Hf Hf Hf O O Hf O Hf O O O O O O O O O O Hf O O O O Hf Hf Hf Hf O O O O Hf O Hf O O Hf O O Tl O Ge O O Tl O O Tl Ge O Tl Ge O O Ge O O", "tags": "010011110010000101000110111100010010000011101100100010111111000110101101212112222211122112221222111211121121112222121111211121222112122222212111111111111111111111", "positions_angstrom": [[7.958, 3.794, 7.583], [6.349, 8.499, 9.903], [5.118, 6.359, 5.283], [9.864, 5.05, 6.032], [3.558, 10.056, 10.274], [0.895, 2.833, 9.794], [4.259, 4.74, 9.904], [6.146, 1.673, 11.879], [9.252, 0.925, 7.734], [0.346, 1.408, 5.601], [4.603, 4.548, 11.483], [6.62, 9.999, 7.597], [1.799, 3.466, 8.545], [5.679, 4.941, 7.372], [5.818, 0.955, 5.424], [6.925, 9.361, 13.919], [1.825, 1.175, 6.279], [5.038, 0.715, 12.544], [1.164, 7.209, 6.49], [4.845, 2.131, 5.975], [5.746, 4.946, 5.739], [7.447, 3.675, 11.229], [8.748, 1.777, 12.44], [1.703, 10.051, 6.284], [1.08, 1.334, 10.488], [6.408, 4.728, 13.418], [7.115, 7.683, 11.104], [6.474, 6.224, 11.301], [5.318, 7.782, 7.612], [0.31, 5.913, 7.064], [3.46, 8.271, 5.938], [3.474, 6.215, 9.622], [8.858, 8.914, 8.763], [5.643, 9.071, 8.546], [2.907, 8.665, 10.825], [2.117, 8.838, 8.363], [7.311, 4.863, 5.274], [4.976, 3.59, 5.223], [1.847, 2.175, 7.567], [2.095, 8.552, 6.765], [9.619, 7.572, 9.365], [5.622, 10.321, 13.736], [7.965, 1.059, 10.004], [9.296, 1.217, 6.105], [8.631, 7.257, 10.607], [3.245, 3.728, 9.174], [4.357, 10.012, 8.864], [9.771, 6.56, 8.089], [0.606, 7.372, 10.059], [6.4, 3.652, 8.056], [5.002, 7.804, 6.012], [8.697, 2.614, 5.529], [6.719, 8.431, 15.213], [8.28, 0.032, 5.555], [10.436, 0.29, 9.976], [8.187, 10.382, 14.148], [5.769, 4.095, 9.489], [9.054, 0.12, 9.126], [7.602, 2.023, 11.327], [3.723, 1.581, 12.832], [6.719, 10.214, 5.96], [3.318, 1.574, 5.701], [5.481, 2.404, 7.485], [1.129, 1.42, 12.096], [8.453, 1.489, 14.042], [8.514, 4.124, 6.086], [2.519, 0.753, 10.056], [6.064, 8.851, 5.335], [6.233, 4.705, 11.823], [2.174, 10.347, 14.042], [1.253, 4.799, 7.796], [2.204, 1.291, 13.333], [6.189, 2.96, 21.831], [8.681, 10.026, 19.589], [7.654, 2.958, 23.223], [10.174, 1.258, 20.023], [10.106, 4.67, 19.982], [0.936, 6.46, 21.834], [0.936, 9.965, 21.83], [0.939, 2.963, 21.84], [8.912, 9.973, 21.633], [3.7, 8.214, 23.59], [7.673, 1.272, 19.296], [2.097, 10.444, 18.712], [2.117, 2.694, 18.325], [6.506, 4.706, 23.653], [3.663, 9.974, 21.634], [0.635, 1.116, 18.096], [7.069, 6.728, 17.709], [3.698, 4.712, 23.6], [5.076, 8.208, 22.124], [7.658, 6.457, 23.222], [9.712, 1.94, 14.941], [1.261, 8.213, 23.643], [8.914, 2.961, 21.641], [5.07, 1.21, 22.123], [6.014, 4.999, 17.991], [4.773, 8.061, 20.069], [4.544, 6.445, 17.684], [10.32, 1.213, 22.125], [4.517, 1.248, 19.94], [5.474, 8.104, 16.857], [3.81, 9.818, 19.531], [6.511, 8.208, 23.649], [3.432, 6.504, 19.48], [3.078, 2.638, 16.309], [7.658, 9.962, 23.22], [3.689, 3.1, 19.535], [1.447, 8.842, 16.433], [1.478, 1.08, 16.3], [2.408, 6.46, 23.22], [6.186, 9.96, 21.834], [2.407, 2.962, 23.228], [8.946, 4.712, 23.597], [9.979, 2.952, 17.979], [1.254, 1.21, 23.652], [10.13, 4.562, 14.017], [9.921, 9.941, 17.994], [1.901, 6.381, 17.927], [7.6, 4.617, 19.199], [8.945, 1.21, 23.598], [10.086, 8.202, 19.982], [4.925, 4.776, 19.886], [8.521, 6.674, 19.394], [6.503, 1.21, 23.649], [5.168, 9.606, 18.002], [3.696, 1.213, 23.596], [1.258, 4.714, 23.654], [10.323, 8.213, 22.121], [8.766, 2.94, 19.56], [0.83, 8.204, 18.269], [10.322, 4.71, 22.129], [9.933, 6.523, 17.974], [8.913, 6.463, 21.637], [8.95, 8.214, 23.59], [3.666, 6.458, 21.637], [2.407, 9.965, 23.218], [3.663, 2.965, 21.642], [5.07, 4.707, 22.128], [2.356, 4.721, 19.755], [6.187, 6.456, 21.838], [0.856, 4.656, 18.372], [2.353, 8.196, 19.588], [4.564, 3.36, 17.69], [8.707, 6.446, 15.582], [1.268, 3.978, 16.276], [2.302, 7.573, 9.656], [7.088, 2.255, 14.46], [7.168, 8.526, 12.492], [10.112, 4.769, 11.73], [6.778, 4.464, 16.19], [1.891, 2.607, 14.252], [6.311, 1.114, 17.072], [2.614, 10.051, 15.789], [4.425, 3.414, 14.988], [2.352, 6.72, 15.271], [0.351, 3.307, 14.91], [4.694, 10.213, 11.359], [7.596, 8.426, 19.517], [6.107, 3.683, 14.802], [3.868, 0.837, 16.121], [3.896, 8.664, 15.756]]}, "run_times": ["melt and quench of 2 cells with the learned potential PET-MAD, 64 runs (162 atoms): 2,270 to 5,699 s each on 4 vCPUs (AMD EPYC, Intel Xeon).", "r²SCAN relaxation, 128 runs (162 atoms): 89 to 699 s each on 16 vCPUs (AMD EPYC, Intel Xeon).", "HSE06 single point, 4 runs (162 atoms): 408 to 1,136 s each on 16 vCPUs (AMD EPYC, Intel Xeon)."]}